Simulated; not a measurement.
{"formula": "Na2HoMoO4(PO4)", "space_group": "Ibca", "property": "lattice thermal conductivity", "of": {"temperature_K": 300}, "method": {"name": "the phonons' Boltzmann equation by relaxation times, with three-phonon and isotope scattering, and wave-like tunnelling between branches, on forces from r²SCAN", "program": "Our DFT code and phono3py 4.13, with our own scripts for the force constants", "known_error": "In our tests near 300 K, some in PBEsol, crystals that were too anharmonic for this method or had imaginary modes came out at 0.3 to 4 times the measured value."}, "notes": ["The crystal is taken as perfectly ordered, and any mixing of its elements on one kind of site, as in a solid solution, would usually lower the conductivity, and greatly if their masses differ widely.", "The 4f levels that are held in the core, which scatter phonons in a real crystal, are left out.", "Wavevectors q are in the reciprocal axes of the conventional cell.", "Our tests of these vibrations against measurement had no crystal with a partly filled 4f shell in the core.", "The remaining notes are on the crystal's structure and ground state.", "Ho is calculated as trivalent, with its 4f electrons held in the core, so their moment and levels are left out. Its PAW file is pslibrary's, regenerated with an added f projector that was set by agreement with VASP.", "The gap in r²SCAN is usually too narrow, but the 4f levels that are left out, above all Pr's and Tb's, can really lie inside a wide gap, and make the real one narrower still."], "caution": "Some of these results are doubtful; see the notes after them.", "structure": {"cell": {"a": 6.847, "b": 12.029, "c": 17.937}, "sites": [["Na", "16f", 0.0086, 0.0544, 0.1538], ["Ho", "8d", 0.25, 0.3207, 0], ["Mo", "8e", 0, 0.25, 0.3222], ["P", "8d", 0.25, 0.0679, 0], ["O", "16f", 0.0375, 0.1297, 0.7687], ["O", "16f", 0.0743, 0.1477, 0.0073], ["O", "16f", 0.2108, 0.228, 0.3788], ["O", "16f", 0.2391, 0.0082, 0.5685]], "relaxed_in": "r²SCAN", "starting_structure": "a calculated one from the Materials Project"}, "values": {"conductivity_W_per_m_K": null}, "ground_state": {"method": "r²SCAN", "program": "our DFT code", "energy_above_hull_meV_per_atom": 21, "magnetic_order_without_4f_moments": "none"}, "notes_on_the_results": {"notes": ["The conductivity isn't settled, since the fitted force constants give imaginary phonons, among them one of 18i cm⁻¹ at the zone-boundary point q = (0, 0, 1) (in the Brillouin zone of Ibca), with 41% of its kinetic energy on Na, 25% on Mo and 21% on O, so the crystal may be unstable at 0 K in this method, though the error from the fit or the k-points can be as large in a soft mode.", "With the imaginary modes simply left out, phono3py gives 0.78 W/(m K) at 300 K, as a mean over directions, with principal values from 0.76 to 0.79. That is by relaxation times and tunnelling, and without four-phonon scattering. It may be far off, and counts as no value. In our test in DFT, five real crystals with modes of up to 110i cm⁻¹ came out at 0.3 to 1.9 times their measured conductivities.", "Its harmonic spectrum, by frozen waves, leaves it unsettled whether any mode is imaginary. The lowest came out at 9i cm⁻¹ at q = (1/3, 0, 1)."]}, "run_times": {"this_property": ["Drawing of randomly displaced supercells: 3 s on 4 vCPUs (AMD EPYC).", "Our DFT code, r²SCAN single point, 40 runs: from 17 s (156 atoms, 1 k-point) to 3.2 min (260 atoms, 4 k-points) on 16 vCPUs, summing to 41 min.", "Our DFT code, r²SCAN DFPT permittivity and Born charges with their ground state (52 atoms, 16 k-points): 9.8 min on 16 vCPUs (Intel Xeon 6975P-C).", "phono3py, harmonic phonons, after a fit of force constants to given forces (52 atoms, 90 q-points): 3.7 min on 16 vCPUs (AMD EPYC).", "phono3py, phonon Boltzmann transport by relaxation times with three-phonon scattering, after a fit of force constants to given forces (52 atoms, 90 q-points): 8.1 min on 16 vCPUs (AMD EPYC).", "Together these used 17 vCPU-hours."]}}